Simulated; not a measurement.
{"material": "Rh₃Se₈ on Si(001)", "family": "metallic compounds on silicon and germanium", "design": {"semiconductor": "Si", "face": "(001)", "contact": "Rh3Se8"}, "name": "Rh₃Se₈ on Si(001)", "semiconductor": "Si", "semiconductor_face": "(001)", "contact": "Rh3Se8", "contact_structure": "relaxed from COD 9008145", "contact_space_group": "R-3", "spin": "none, so any magnetic order is left out", "terminating_element": null, "segregated_element": null, "method": "Periodic cells of alternating semiconductor and contact, each with two interfaces and its own orientation of the contact, which takes the strain. The learned potential PET-MAD chose each cell's endings and arrangement. Our DFT code then relaxed all but the semiconductor's middle in r²SCAN (PAW, 480 eV). A barrier joins r²SCAN's Fermi level to the bulk's HSE06 band edges through the electrostatic potential in that middle, with spin–orbit coupling in the valence edge. It and the interface energy are means of the cell's two interfaces. The interface energy is against the bulk semiconductor and the strained contact, whose strain energy is the learned potential's, at the chemical potentials given, and against the pure element for any added atoms. A relaxation has settled once its forces are under 0.12 eV/Å and the next step promises under 0.03 eV, or once they are under 0.35 eV/Å and two steps have gained under 0.03 eV.", "check_against_measurements": {"summary": "This method failed its comparison with measurements on such contacts. Against published barriers of 12 compound contacts on Si and Ge, half of them sputtered nitrides and most with one reading, it was 0.30 eV off (root mean square). The difference between two contacts was 0.36 eV off, which is worse than the 0.26 eV of predicting none, and had the right sign in only 7 of 18 pairs that differ by 0.2 eV or more. Three of the nitrides, including the worst miss, had an amorphous layer at the interface, which the calculation lacks, but it fails without them too. SiGe and interface energies are unchecked. So these values are this method's, and aren't known to be a real contact's.", "properties": {}}, "notes": ["with one cell, the barrier is that of the arrangement found, and another search could give a different one", "every interface is clean and at 0 K; the search lets the outer 3 to 4 Å of each crystal mix, which for a reactive metal can take up most or all of the contact, as that may be only 11 Å thick", "the search is short and can miss the lowest arrangement, and the barriers have no image lowering or band bending", "the k-mesh is shifted to leave out the zone's centre, so states at a band's very edge aren't sampled; a negative barrier means that the Fermi level lies in the band, and its size is rough", "VASP supplied the band edges' small steps from the k-mesh to the true extrema, and the spin–orbit shift"], "caution": "Some of these results are doubtful; see the notes after them.", "electron_barrier_eV": 0.23, "hole_barrier_eV": 0.89, "hse06_band_gap_eV": 1.12, "interface_energy_J_per_m2": 0.67, "values_are": "means over the cells", "cells_without_a_result": 0, "barrier_standard_error_eV": 0.25, "barrier_standard_error_is": "from the difference between a cell's two interfaces", "chemical_potentials_against_the_elements_eV": {"Si": 0.0, "Rh": -0.84, "Se": -0.31}, "cells": [{"contact_face": "(10-11)", "contact_strains_percent": [1.6, 0.4], "area_angstrom2": 74.0, "formula": "Rh12Se33Si79", "electron_barrier_eV": 0.23, "hole_barrier_eV": 0.89, "interface_energy_J_per_m2": 0.67, "rough_electron_barriers_at_the_semiconductors_upper_and_lower_faces_from_the_field_in_its_middle_eV": [-0.02, 0.48], "k_mesh": [4, 4, 1], "largest_force_eV_per_angstrom": 0.088, "relaxation_settled": true, "thickest_mixed_layer_angstrom": 1.0, "contact_atoms": 45, "contact_atoms_over_3.6_angstrom_from_the_semiconductors": 33, "structure_from_the_learned_potential": {"lattice_angstrom": [[-7.693, -3.846, 0.0], [3.846, -7.693, 0.0], [1.623, 4.713, 35.008]], "species": ["Rh", "Rh", "Rh", "Rh", "Se", "Se", "Se", "Se", "Se", "Se", "Se", "Se", "Rh", "Si", "Rh", "Si", "Si", "Si", "Si", "Si", "Si", "Si", "Si", "Si", "Si", "Si", "Si", "Si", "Si", "Si", "Si", "Si", "Si", "Si", "Si", "Si", "Si", "Si", "Si", "Si", "Si", "Si", "Si", "Si", "Si", "Si", "Si", "Si", "Si", "Si", "Si", "Si", "Si", "Si", "Si", "Si", "Si", "Si", "Si", "Si", "Si", "Si", "Si", "Si", "Si", "Si", "Si", "Si", "Si", "Si", "Si", "Si", "Si", "Si", "Si", "Si", "Si", "Si", "Si", "Si", "Si", "Si", "Si", "Si", "Si", "Si", "Si", "Si", "Si", "Si", "Si", "Se", "Si", "Si", "Se", "Se", "Se", "Se", "Se", "Se", "Se", "Se", "Rh", "Rh", "Rh", "Rh", "Se", "Se", "Se", "Se", "Se", "Se", "Se", "Se", "Rh", "Rh", "Se", "Se", "Se", "Se", "Se", "Se", "Se", "Se"], "cartesian_positions_angstrom": [[-2.171, -5.088, -14.632], [-6.038, -7.077, -14.617], [-0.173, -8.977, -14.538], [-4.112, -10.877, -14.531], [-2.103, -2.713, -13.893], [-4.648, -5.095, -13.91], [-4.184, -8.516, -13.86], [1.164, -6.978, -13.787], [-0.785, -9.519, -12.155], [-2.009, -5.451, -12.178], [-7.618, -3.823, -11.622], [0.856, -3.763, -11.54], [-4.13, -7.725, -11.462], [-1.891, -7.619, -11.44], [-0.137, -6.219, -10.494], [0.154, -1.897, -10.288], [-3.939, -9.592, -10.157], [0.012, -8.602, -10.045], [-3.845, -6.281, -9.766], [-1.87, -1.872, -8.998], [1.717, -5.903, -8.955], [-1.919, -9.522, -8.844], [-1.756, -5.839, -8.832], [-5.803, -5.684, -8.726], [-1.914, -3.819, -7.599], [1.865, -3.921, -7.546], [1.964, -7.718, -7.484], [-5.72, -3.746, -7.45], [-1.958, -7.686, -7.386], [0.024, -7.715, -6.108], [-0.03, -3.834, -6.148], [0.025, 0.016, -6.116], [-3.915, -7.7, -6.117], [-3.79, -3.84, -6.137], [0.0, -5.77, -4.76], [0.0, -1.923, -4.76], [-3.846, -9.616, -4.76], [-3.846, -5.77, -4.76], [-3.846, -1.923, -4.76], [-1.923, -1.923, -3.4], [1.923, -5.77, -3.4], [-5.77, -5.77, -3.4], [-1.923, -9.616, -3.4], [-1.923, -5.77, -3.4], [1.923, -7.693, -2.04], [1.923, -3.846, -2.04], [-5.77, -3.846, -2.04], [-1.923, -7.693, -2.04], [-1.923, -3.846, -2.04], [0.0, -3.846, -0.68], [0.0, 0.0, -0.68], [-3.846, -7.693, -0.68], [-3.846, -3.846, -0.68], [0.0, -7.693, -0.68], [0.0, -1.923, 0.68], [-3.846, -9.616, 0.68], [-3.846, -5.77, 0.68], [-3.846, -1.923, 0.68], [0.0, -5.77, 0.68], [1.923, -5.77, 2.04], [-5.77, -5.77, 2.04], [-1.923, -9.616, 2.04], [-1.923, -5.77, 2.04], [-1.923, -1.923, 2.04], [1.923, -3.846, 3.4], [-5.77, -3.846, 3.4], [-1.923, -7.693, 3.4], [-1.923, -3.846, 3.4], [1.923, -7.693, 3.4], [3.846, -7.693, 4.76], [-3.846, -7.693, 4.76], [-3.846, -3.846, 4.76], [0.0, -7.693, 4.76], [0.0, -3.846, 4.76], [-3.847, -9.62, 6.172], [-3.882, -5.752, 6.151], [-3.806, -1.922, 6.13], [-0.052, -5.785, 6.058], [0.024, -1.922, 6.108], [-1.918, -5.775, 7.458], [1.801, -5.803, 7.436], [-1.86, -1.956, 7.484], [-1.844, -9.64, 7.535], [-5.813, -5.698, 7.548], [1.753, -3.865, 8.744], [2.118, -7.704, 8.803], [-1.998, -7.674, 8.823], [-1.831, -3.894, 8.861], [-5.738, -3.79, 9.031], [-3.993, -8.06, 9.936], [-3.83, -10.593, 10.13], [0.009, -3.677, 10.249], [-3.751, -4.164, 10.242], [0.998, -8.247, 10.791], [-0.991, -7.206, 10.887], [-4.074, -6.168, 11.456], [-3.294, -2.594, 11.906], [2.662, -7.266, 12.116], [-2.539, -8.64, 13.759], [-5.872, -4.365, 13.796], [-0.523, -2.923, 13.846], [-0.097, -6.219, 13.892], [-4.466, -2.396, 14.472], [-0.595, -0.516, 14.497], [-2.506, -6.292, 14.558], [1.287, -4.302, 14.683], [-4.951, -6.177, 15.115], [0.812, -8.13, 15.091], [-2.436, -3.822, 15.149], [-4.37, -9.548, 15.152], [-0.173, -1.336, 16.757], [-2.086, -7.102, 16.794], [-5.307, -2.784, 16.742], [0.435, -4.735, 16.903], [-1.551, -3.344, 17.516], [-3.446, -9.087, 17.449], [-5.448, -7.696, 18.179], [-3.541, -1.938, 18.146], [-2.923, -5.339, 18.21], [2.849, -7.244, 18.095], [-0.6, -2.836, 19.821], [-2.531, -8.622, 19.79], [-5.812, -4.352, 19.828], [-0.063, -6.233, 19.828]]}, "structure_relaxed_in_r2scan": {"lattice_angstrom": [[-7.693, -3.846, 0.0], [3.846, -7.693, 0.0], [1.592, 4.681, 35.03]], "species": ["Rh", "Rh", "Rh", "Rh", "Se", "Se", "Se", "Se", "Se", "Se", "Se", "Se", "Rh", "Si", "Rh", "Si", "Si", "Si", "Si", "Si", "Si", "Si", "Si", "Si", "Si", "Si", "Si", "Si", "Si", "Si", "Si", "Si", "Si", "Si", "Si", "Si", "Si", "Si", "Si", "Si", "Si", "Si", "Si", "Si", "Si", "Si", "Si", "Si", "Si", "Si", "Si", "Si", "Si", "Si", "Si", "Si", "Si", "Si", "Si", "Si", "Si", "Si", "Si", "Si", "Si", "Si", "Si", "Si", "Si", "Si", "Si", "Si", "Si", "Si", "Si", "Si", "Si", "Si", "Si", "Si", "Si", "Si", "Si", "Si", "Si", "Si", "Si", "Si", "Si", "Si", "Si", "Se", "Si", "Si", "Se", "Se", "Se", "Se", "Se", "Se", "Se", "Se", "Rh", "Rh", "Rh", "Rh", "Se", "Se", "Se", "Se", "Se", "Se", "Se", "Se", "Rh", "Rh", "Se", "Se", "Se", "Se", "Se", "Se", "Se", "Se"], "cartesian_positions_angstrom": [[-2.148, -5.073, -14.606], [-6.009, -7.047, -14.629], [-0.135, -8.951, -14.519], [-4.106, -10.851, -14.534], [-2.07, -2.695, -13.881], [-4.631, -5.078, -13.908], [-4.209, -8.505, -13.836], [1.185, -6.967, -13.784], [-0.788, -9.49, -12.144], [-1.971, -5.442, -12.155], [-7.578, -3.832, -11.622], [0.82, -3.779, -11.528], [-4.197, -7.757, -11.449], [-1.957, -7.618, -11.428], [-0.152, -6.212, -10.462], [0.13, -1.898, -10.265], [-3.937, -9.614, -10.145], [-0.014, -8.615, -10.021], [-3.857, -6.259, -9.8], [-1.887, -1.879, -8.976], [1.721, -5.897, -8.937], [-1.929, -9.541, -8.823], [-1.775, -5.849, -8.832], [-5.82, -5.697, -8.725], [-1.918, -3.829, -7.589], [1.868, -3.926, -7.54], [1.974, -7.716, -7.48], [-5.72, -3.765, -7.442], [-1.958, -7.694, -7.381], [0.03, -7.715, -6.112], [-0.027, -3.835, -6.148], [0.027, 0.015, -6.108], [-3.916, -7.698, -6.113], [-3.794, -3.846, -6.129], [0.0, -5.77, -4.76], [0.0, -1.923, -4.76], [-3.846, -9.616, -4.76], [-3.846, -5.77, -4.76], [-3.846, -1.923, -4.76], [-1.923, -1.923, -3.4], [1.923, -5.77, -3.4], [-5.77, -5.77, -3.4], [-1.923, -9.616, -3.4], [-1.923, -5.77, -3.4], [1.923, -7.693, -2.04], [1.923, -3.846, -2.04], [-5.77, -3.846, -2.04], [-1.923, -7.693, -2.04], [-1.923, -3.846, -2.04], [0.0, -3.846, -0.68], [0.0, 0.0, -0.68], [-3.846, -7.693, -0.68], [-3.846, -3.846, -0.68], [0.0, -7.693, -0.68], [0.0, -1.923, 0.68], [-3.846, -9.616, 0.68], [-3.846, -5.77, 0.68], [-3.846, -1.923, 0.68], [0.0, -5.77, 0.68], [1.923, -5.77, 2.04], [-5.77, -5.77, 2.04], [-1.923, -9.616, 2.04], [-1.923, -5.77, 2.04], [-1.923, -1.923, 2.04], [1.923, -3.846, 3.4], [-5.77, -3.846, 3.4], [-1.923, -7.693, 3.4], [-1.923, -3.846, 3.4], [1.923, -7.693, 3.4], [3.846, -7.693, 4.76], [-3.846, -7.693, 4.76], [-3.846, -3.846, 4.76], [0.0, -7.693, 4.76], [0.0, -3.846, 4.76], [-3.845, -9.619, 6.17], [-3.883, -5.749, 6.144], [-3.808, -1.924, 6.126], [-0.047, -5.782, 6.056], [0.021, -1.925, 6.109], [-1.92, -5.774, 7.446], [1.807, -5.807, 7.432], [-1.869, -1.959, 7.483], [-1.848, -9.641, 7.524], [-5.808, -5.704, 7.546], [1.757, -3.87, 8.738], [2.123, -7.703, 8.801], [-1.991, -7.677, 8.8], [-1.846, -3.898, 8.849], [-5.746, -3.788, 9.022], [-3.98, -8.05, 9.935], [-3.832, -10.584, 10.136], [0.002, -3.669, 10.233], [-3.761, -4.168, 10.238], [1.008, -8.25, 10.796], [-1.003, -7.224, 10.878], [-4.097, -6.164, 11.47], [-3.277, -2.607, 11.912], [2.67, -7.243, 12.122], [-2.552, -8.635, 13.735], [-5.859, -4.353, 13.799], [-0.489, -2.896, 13.809], [-0.095, -6.208, 13.879], [-4.46, -2.404, 14.432], [-0.584, -0.507, 14.49], [-2.492, -6.288, 14.554], [1.315, -4.278, 14.67], [-4.933, -6.179, 15.111], [0.809, -8.146, 15.057], [-2.418, -3.832, 15.124], [-4.366, -9.539, 15.169], [-0.153, -1.339, 16.758], [-2.099, -7.088, 16.827], [-5.304, -2.741, 16.735], [0.446, -4.728, 16.912], [-1.534, -3.34, 17.504], [-3.453, -9.091, 17.487], [-5.45, -7.714, 18.218], [-3.534, -1.953, 18.119], [-2.914, -5.343, 18.209], [2.857, -7.262, 18.12], [-0.617, -2.851, 19.846], [-2.527, -8.619, 19.824], [-5.82, -4.335, 19.865], [-0.064, -6.218, 19.865]]}}], "notes_on_the_results": {"notes": ["at electron barriers under 0.11 eV the Fermi level is inside r²SCAN's own conduction band, whose electrons may hold the barrier up"]}, "run_times": ["structure search with the learned potential PET-MAD, 2 runs (124 to 143 atoms): 612 to 676 s each on 16 vCPUs (AMD EPYC).", "r²SCAN relaxation in our DFT code (124 atoms): 106 s on 16 vCPUs (AMD EPYC).", "r²SCAN single point in our DFT code (124 atoms): 488 s on 16 vCPUs (AMD EPYC)."]}